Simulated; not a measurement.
{"formula": "IrSn3S", "space_group": "C2/c", "property": "Mössbauer parameters", "of": {"nucleus": "193Ir"}, "method": {"name": "r²SCAN", "program": "dft", "known_error": "These runs use's own PAW data, which differ from the ground state's."}, "notes": ["Spin–orbit coupling is left out, which can move the gradients at and beside Ir and Sn. In our tests it moved some heavy elements' by next to nothing, and Bi's in Bi₂Se₃ by over half.", "The remaining notes are on the crystal's structure and ground state.", "The ground state's two gaps alone don't show whether spin–orbit coupling has inverted the bands."], "caution": "The crystal's structure or ground state is in some doubt; see the notes after the results.", "structure": {"cell": {"a": 11.92, "b": 7.1, "c": 11.949, "beta": 109.49}, "sites": [["Ir", "4c", 0.25, 0.25, 0], ["Ir", "4e", 0, 0.241, 0.25], ["Sn", "8f", 0.0466, 0.1878, 0.0465], ["Sn", "8f", 0.1479, 0.4992, 0.8456], ["Sn", "8f", 0.1688, 0.0014, 0.8366], ["S", "8f", 0.1447, 0.2657, 0.6503]], "relaxed_in": "r²SCAN", "starting_structure": "a calculated one from the Alexandria database"}, "values": {"sites": {"Ir1": {"isomer_shift_mm_per_s": -0.11, "quadrupole_splitting_mm_per_s": -1.08, "Vzz_1e21_V_per_m2": -6.74, "asymmetry": 0.5, "Vzz_axis": "at 73° to its shortest bond (to Sn)"}, "Ir2": {"isomer_shift_mm_per_s": -0.15, "quadrupole_splitting_mm_per_s": -0.4, "Vzz_1e21_V_per_m2": -2.55, "asymmetry": 0.25, "Vzz_axis": "at 49° to its shortest bond (to Sn)"}}, "mean_isomer_shift_mm_per_s": -0.13}, "ground_state": {"method": "r²SCAN", "program": "dft", "energy_above_hull_meV_per_atom": 15, "magnetic_order": "none"}, "notes_on_the_results": {"notes": ["The parameters are for atoms at rest. Velocities are for the γ ray of 73 keV. The splitting has the sign of eQVzz, for the ground level's tabulated quadrupole moment Q of +751 mb (Stone, IAEA, INDC(NDS)-0833, 2021). A site's number counts its element's sites in the structure's order.", "By Löwdin's projections in the DFT code, Ir1's d orbitals hold 8.18 electrons, and dxy + dx²−y² − (dxz + dyz)/2 − dz² is −0.01, with z along the axis of Vzz; Ir2's d orbitals hold 8.18 electrons, and dxy + dx²−y² − (dxz + dyz)/2 − dz² is +0.03, with z along the axis of Vzz. These counts move charge from anions to cations, so they compare only between sites with like neighbours, and to about 0.03 electron. A positive imbalance makes Vzz more positive, but uneven p orbitals, which aren't counted, often outweigh it.", "The isomer shift is against Ir metal, from the density at the nucleus by a straight line that is fitted to the measured shifts of 7 sites. So few sites make the known error itself unsure, and five of them are complex ions, which we calculated in salts of our own choice.", "The remaining notes are on the crystal's structure and ground state.", "In r²SCAN, a gap as narrow as this crystal's is often half the real one, or less."]}, "run_times": {"this_property": ["r²SCAN single point with electric field gradients (20 atoms, 96 k-points): 30 s on 4 vCPUs (Intel Xeon).", "r²SCAN single point (20 atoms, 96 k-points): 13 s on 16 vCPUs (AMD EPYC).", "Together these used 5.5 vCPU-minutes."]}}